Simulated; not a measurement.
{"material": "amorphous Hf₀.₇B₀.₃O₁.₅₉N₀.₁₈ on 4H-SiC", "family": "amorphous insulators on GaN and silicon carbide", "design": {"channel": "4H-SiC", "host": "Hf", "guest": "B", "share": 0.3, "nitrogen": 0.1}, "what": "one periodic stack of amorphous Hf₀.₇B₀.₃O₁.₅₉N₀.₁₈ and 4H-SiC(0001), with two interfaces", "formula": "Hf26B11C120H24N7O70Si120", "method": "Quenched from the melt with the learned potential PET-MAD, and partly relaxed in r²SCAN with the channel's inner planes held. The barriers use this stack's line-up, HSE06 edges for the channel, and dielectric-dependent PBE0 edges for the vibrating glass. The channel is two mirrored halves, whose backs are capped with hydrogen and face each other across a gap.", "check_against_measurements": {"summary": "Barriers for holes were compared with 18 photoemission values from three groups, mostly of simple oxides on GaN. A change of insulator within one group's values was 0.63 eV off, against 1.03 eV for predicting no change, but among the metal oxides alone it was hardly better than predicting no change. Barriers for electrons failed the same check (1.6 eV off, no better than no change), and oxynitrides, the interface's own dipole and the other properties are unchecked.", "properties": {"barrier for holes": {"bar": "missed, with an error in a change of 0.63 eV, where 0.5 was allowed and predicting no change gives 1.03", "least_change_taken_as_resolved": "0.65 eV"}}, "failed": {"barrier for electrons": "an error in a change of 1.63 eV, against a bar of 0.50 and 1.60 for predicting no change"}}, "known_limit": "Against 12 measured cases on GaN and SiC, ten of this method's conduction edges were within about 0.8 eV, as often high as low. MgO's was about 3 eV too low, and that of an oxide of Al and Ti 1.5 eV too high. So a change in the barrier for electrons between insulators was no better than predicting none.", "caveats": ["By our own rule, a cell is partly crystallised if its cations' strongest Bragg peak is over half a perfect crystal's. Glassy ones have 0.15 to 0.4 of it, and some lie between.", "The hybrid's gaps of these glasses can miss those of real films by about 2 eV either way. Silica's is 9.9 eV against a measured 8.9 (Afanas'ev and Stesmans, 2000), and MgO's barriers on GaN are 2.3 eV for holes and 0.1 for electrons, against a measured 1.2 and 2.8 (Supardan and colleagues, 2019)."], "against_photoemission": "This very pair wasn't compared. In the check's HfO₂ on 4H-SiC, the insulator's conduction edge over the channel's valence edge is 0.23 eV above one group's measured value, and the barrier for holes is 0.57 eV above one group's measured value. Nitrogen moves the valence edge, and this design may miss by another amount.", "quench_ps": 13.8, "partly_crystallised": false, "strongest_bragg_peak_of_the_cations": 0.243, "barriers_ev": {"electrons": 1.574, "holes": 0.994}, "r2scan_gap_at_one_k_point_ev": 1.644, "largest_force_left_ev_angstrom": 0.099, "structure_from_learned_potential": {"lattice_angstrom": [[9.228, 5.328, 0.0], [-9.228, 5.328, 0.0], [0.0, 0.0, 45.158]], "sites_fractional": [["Si", 0.0057, 0.506, 0.6062], ["Si", 0.1676, 0.8367, 0.6063], ["Si", 0.0019, 0.0002, 0.6084], ["Si", 0.1688, 0.3386, 0.6054], ["Si", 0.3346, 0.666, 0.6049], ["Si", 0.3348, 0.1686, 0.6088], ["Si", 0.4982, 0.4967, 0.6069], ["Si", 0.6686, 0.8383, 0.6082], ["Si", 0.4991, 0.0002, 0.6074], ["Si", 0.6678, 0.3333, 0.5991], ["Si", 0.8318, 0.6711, 0.6074], ["Si", 0.8352, 0.1786, 0.6113], ["C", 0.1695, 0.6708, 0.5922], ["C", 0.3351, 0.0041, 0.5933], ["C", 0.1678, 0.1687, 0.5943], ["C", 0.3362, 0.5005, 0.5915], ["C", 0.5011, 0.8348, 0.5934], ["C", 0.5001, 0.3328, 0.5926], ["C", 0.6636, 0.6673, 0.5939], ["C", 0.8361, 0.0075, 0.5953], ["C", 0.6673, 0.1663, 0.5929], ["C", 0.8347, 0.5033, 0.5938], ["C", 0.9991, 0.834, 0.5926], ["C", 0.0002, 0.3364, 0.5933], ["Si", 0.1673, 0.6674, 0.5508], ["Si", 0.3334, 0.0008, 0.5514], ["Si", 0.1663, 0.1663, 0.5517], ["Si", 0.3341, 0.5002, 0.5504], ["Si", 0.5003, 0.8335, 0.5513], ["Si", 0.4991, 0.3327, 0.5503], ["Si", 0.6659, 0.6675, 0.5516], ["Si", 0.8343, 0.0021, 0.5524], ["Si", 0.6669, 0.1657, 0.5506], ["Si", 0.8341, 0.5013, 0.5505], ["Si", 0.9996, 0.8338, 0.5512], ["Si", 0.9997, 0.3329, 0.5514], ["C", 0.1667, 0.5, 0.5373], ["C", 0.3333, 0.8333, 0.5373], ["C", 0.1667, 1.0, 0.5373], ["C", 0.3333, 0.3333, 0.5373], ["C", 0.5, 0.6667, 0.5373], ["C", 0.5, 0.1667, 0.5373], ["C", 0.6667, 0.5, 0.5373], ["C", 0.8333, 0.8333, 0.5373], ["C", 0.6667, 1.0, 0.5373], ["C", 0.8333, 0.3333, 0.5373], ["C", 0.0, 0.6667, 0.5373], ["C", 0.0, 0.1667, 0.5373], ["Si", 0.1667, 0.5, 0.4953], ["Si", 0.3333, 0.8333, 0.4953], ["Si", 0.1667, 1.0, 0.4953], ["Si", 0.3333, 0.3333, 0.4953], ["Si", 0.5, 0.6667, 0.4953], ["Si", 0.5, 0.1667, 0.4953], ["Si", 0.6667, 0.5, 0.4953], ["Si", 0.8333, 0.8333, 0.4953], ["Si", 0.6667, 1.0, 0.4953], ["Si", 0.8333, 0.3333, 0.4953], ["Si", 0.0, 0.6667, 0.4953], ["Si", 0.0, 0.1667, 0.4953], ["C", 0.1667, 0.6667, 0.4814], ["C", 0.3333, 0.0, 0.4814], ["C", 0.1667, 0.1667, 0.4814], ["C", 0.3333, 0.5, 0.4814], ["C", 0.5, 0.8333, 0.4814], ["C", 0.5, 0.3333, 0.4814], ["C", 0.6667, 0.6667, 0.4814], ["C", 0.8333, 0.0, 0.4814], ["C", 0.6667, 0.1667, 0.4814], ["C", 0.8333, 0.5, 0.4814], ["C", 0.0, 0.8333, 0.4814], ["C", 0.0, 0.3333, 0.4814], ["Si", 0.1667, 0.6667, 0.4396], ["Si", 0.3333, 0.0, 0.4396], ["Si", 0.1667, 0.1667, 0.4396], ["Si", 0.3333, 0.5, 0.4396], ["Si", 0.5, 0.8333, 0.4396], ["Si", 0.5, 0.3333, 0.4396], ["Si", 0.6667, 0.6667, 0.4396], ["Si", 0.8333, 0.0, 0.4396], ["Si", 0.6667, 0.1667, 0.4396], ["Si", 0.8333, 0.5, 0.4396], ["Si", 0.0, 0.8333, 0.4396], ["Si", 0.0, 0.3333, 0.4396], ["C", 1.0, 0.5, 0.4258], ["C", 0.1667, 0.8333, 0.4258], ["C", 0.0, 0.0, 0.4258], ["C", 0.1667, 0.3333, 0.4258], ["C", 0.3333, 0.6667, 0.4258], ["C", 0.3333, 0.1667, 0.4258], ["C", 0.5, 0.5, 0.4258], ["C", 0.6667, 0.8333, 0.4258], ["C", 0.5, 1.0, 0.4258], ["C", 0.6667, 0.3333, 0.4258], ["C", 0.8333, 0.6667, 0.4258], ["C", 0.8333, 0.1667, 0.4258], ["Si", 1.0, 0.5, 0.3838], ["Si", 0.1667, 0.8333, 0.3838], ["Si", 0.0, 0.0, 0.3838], ["Si", 0.1667, 0.3333, 0.3838], ["Si", 0.3333, 0.6667, 0.3838], ["Si", 0.3333, 0.1667, 0.3838], ["Si", 0.5, 0.5, 0.3838], ["Si", 0.6667, 0.8333, 0.3838], ["Si", 0.5, 1.0, 0.3838], ["Si", 0.6667, 0.3333, 0.3838], ["Si", 0.8333, 0.6667, 0.3838], ["Si", 0.8333, 0.1667, 0.3838], ["C", 0.1667, 0.6667, 0.3699], ["C", 0.3333, 0.0, 0.3699], ["C", 0.1667, 0.1667, 0.3699], ["C", 0.3333, 0.5, 0.3699], ["C", 0.5, 0.8333, 0.3699], ["C", 0.5, 0.3333, 0.3699], ["C", 0.6667, 0.6667, 0.3699], ["C", 0.8333, 0.0, 0.3699], ["C", 0.6667, 0.1667, 0.3699], ["C", 0.8333, 0.5, 0.3699], ["C", 0.0, 0.8333, 0.3699], ["C", 0.0, 0.3333, 0.3699], ["H", 0.1667, 0.6667, 0.3462], ["H", 0.3333, 0.0, 0.3462], ["H", 0.1667, 0.1667, 0.3462], ["H", 0.3333, 0.5, 0.3462], ["H", 0.5, 0.8333, 0.3462], ["H", 0.5, 0.3333, 0.3462], ["H", 0.6667, 0.6667, 0.3462], ["H", 0.8333, 0.0, 0.3462], ["H", 0.6667, 0.1667, 0.3462], ["H", 0.8333, 0.5, 0.3462], ["H", 0.0, 0.8333, 0.3462], ["H", 0.0, 0.3333, 0.3462], ["Si", 0.9968, 0.4972, 0.999], ["Si", 0.1674, 0.8374, 0.001], ["Si", 0.9944, 0.9972, 0.9988], ["Si", 0.164, 0.3325, 0.9989], ["Si", 0.3308, 0.668, 0.9985], ["Si", 0.3275, 0.16, 0.9999], ["Si", 0.5019, 0.5081, 0.9994], ["Si", 0.6664, 0.8323, 0.0023], ["Si", 0.5005, 0.0017, 0.9998], ["Si", 0.6617, 0.3291, 0.9998], ["Si", 0.834, 0.6661, 0.0002], ["Si", 0.8327, 0.167, 0.9989], ["C", 0.1636, 0.6662, 0.0126], ["C", 0.3348, 0.0003, 0.015], ["C", 0.163, 0.1647, 0.0129], ["C", 0.332, 0.5012, 0.0126], ["C", 0.498, 0.8327, 0.0134], ["C", 0.4956, 0.3339, 0.0116], ["C", 0.6681, 0.6668, 0.015], ["C", 0.8314, 0.001, 0.0138], ["C", 0.6667, 0.167, 0.0138], ["C", 0.8303, 0.4969, 0.0134], ["C", 0.9986, 0.8336, 0.0138], ["C", 0.9986, 0.333, 0.0136], ["Si", 0.1661, 0.6663, 0.0553], ["Si", 0.3338, 0.0002, 0.0562], ["Si", 0.1657, 0.1661, 0.0552], ["Si", 0.333, 0.5003, 0.0552], ["Si", 0.4991, 0.8331, 0.0556], ["Si", 0.4991, 0.3335, 0.0551], ["Si", 0.667, 0.6664, 0.0563], ["Si", 0.8334, 0.0007, 0.0558], ["Si", 0.6671, 0.1669, 0.0556], ["Si", 0.8329, 0.4991, 0.0555], ["Si", 0.9997, 0.8336, 0.0557], ["Si", 0.9995, 0.3332, 0.0554], ["C", 0.1667, 0.5, 0.0696], ["C", 0.3333, 0.8333, 0.0696], ["C", 0.1667, 1.0, 0.0696], ["C", 0.3333, 0.3333, 0.0696], ["C", 0.5, 0.6667, 0.0696], ["C", 0.5, 0.1667, 0.0696], ["C", 0.6667, 0.5, 0.0696], ["C", 0.8333, 0.8333, 0.0696], ["C", 0.6667, 1.0, 0.0696], ["C", 0.8333, 0.3333, 0.0696], ["C", 0.0, 0.6667, 0.0696], ["C", 0.0, 0.1667, 0.0696], ["Si", 0.1667, 0.5, 0.1115], ["Si", 0.3333, 0.8333, 0.1115], ["Si", 0.1667, 1.0, 0.1115], ["Si", 0.3333, 0.3333, 0.1115], ["Si", 0.5, 0.6667, 0.1115], ["Si", 0.5, 0.1667, 0.1115], ["Si", 0.6667, 0.5, 0.1115], ["Si", 0.8333, 0.8333, 0.1115], ["Si", 0.6667, 1.0, 0.1115], ["Si", 0.8333, 0.3333, 0.1115], ["Si", 0.0, 0.6667, 0.1115], ["Si", 0.0, 0.1667, 0.1115], ["C", 0.1667, 0.6667, 0.1255], ["C", 0.3333, 0.0, 0.1255], ["C", 0.1667, 0.1667, 0.1255], ["C", 0.3333, 0.5, 0.1255], ["C", 0.5, 0.8333, 0.1255], ["C", 0.5, 0.3333, 0.1255], ["C", 0.6667, 0.6667, 0.1255], ["C", 0.8333, 0.0, 0.1255], ["C", 0.6667, 0.1667, 0.1255], ["C", 0.8333, 0.5, 0.1255], ["C", 0.0, 0.8333, 0.1255], ["C", 0.0, 0.3333, 0.1255], ["Si", 0.1667, 0.6667, 0.1673], ["Si", 0.3333, 0.0, 0.1673], ["Si", 0.1667, 0.1667, 0.1673], ["Si", 0.3333, 0.5, 0.1673], ["Si", 0.5, 0.8333, 0.1673], ["Si", 0.5, 0.3333, 0.1673], ["Si", 0.6667, 0.6667, 0.1673], ["Si", 0.8333, 0.0, 0.1673], ["Si", 0.6667, 0.1667, 0.1673], ["Si", 0.8333, 0.5, 0.1673], ["Si", 0.0, 0.8333, 0.1673], ["Si", 0.0, 0.3333, 0.1673], ["C", 1.0, 0.5, 0.1811], ["C", 0.1667, 0.8333, 0.1811], ["C", 0.0, 0.0, 0.1811], ["C", 0.1667, 0.3333, 0.1811], ["C", 0.3333, 0.6667, 0.1811], ["C", 0.3333, 0.1667, 0.1811], ["C", 0.5, 0.5, 0.1811], ["C", 0.6667, 0.8333, 0.1811], ["C", 0.5, 1.0, 0.1811], ["C", 0.6667, 0.3333, 0.1811], ["C", 0.8333, 0.6667, 0.1811], ["C", 0.8333, 0.1667, 0.1811], ["Si", 1.0, 0.5, 0.223], ["Si", 0.1667, 0.8333, 0.223], ["Si", 0.0, 0.0, 0.223], ["Si", 0.1667, 0.3333, 0.223], ["Si", 0.3333, 0.6667, 0.223], ["Si", 0.3333, 0.1667, 0.223], ["Si", 0.5, 0.5, 0.223], ["Si", 0.6667, 0.8333, 0.223], ["Si", 0.5, 1.0, 0.223], ["Si", 0.6667, 0.3333, 0.223], ["Si", 0.8333, 0.6667, 0.223], ["Si", 0.8333, 0.1667, 0.223], ["C", 0.1667, 0.6667, 0.237], ["C", 0.3333, 0.0, 0.237], ["C", 0.1667, 0.1667, 0.237], ["C", 0.3333, 0.5, 0.237], ["C", 0.5, 0.8333, 0.237], ["C", 0.5, 0.3333, 0.237], ["C", 0.6667, 0.6667, 0.237], ["C", 0.8333, 0.0, 0.237], ["C", 0.6667, 0.1667, 0.237], ["C", 0.8333, 0.5, 0.237], ["C", 0.0, 0.8333, 0.237], ["C", 0.0, 0.3333, 0.237], ["H", 0.1667, 0.6667, 0.2607], ["H", 0.3333, 0.0, 0.2607], ["H", 0.1667, 0.1667, 0.2607], ["H", 0.3333, 0.5, 0.2607], ["H", 0.5, 0.8333, 0.2607], ["H", 0.5, 0.3333, 0.2607], ["H", 0.6667, 0.6667, 0.2607], ["H", 0.8333, 0.0, 0.2607], ["H", 0.6667, 0.1667, 0.2607], ["H", 0.8333, 0.5, 0.2607], ["H", 0.0, 0.8333, 0.2607], ["H", 0.0, 0.3333, 0.2607], ["O", 0.9845, 0.4862, 0.9621], ["Hf", 0.2281, 0.3774, 0.7161], ["Hf", 0.4188, 0.1127, 0.8408], ["O", 0.1519, 0.3333, 0.9631], ["Hf", 0.7318, 0.1166, 0.8139], ["O", 0.5949, 0.0755, 0.7668], ["B", 0.3275, 0.0155, 0.8963], ["N", 0.125, 0.1344, 0.7038], ["O", 0.0097, 0.9843, 0.6446], ["O", 0.0121, 0.7459, 0.7633], ["O", 0.4682, 0.3686, 0.804], ["O", 0.0006, 0.2697, 0.7023], ["O", 0.3317, 0.6748, 0.9625], ["B", 0.1275, 0.0733, 0.7323], ["Hf", 0.0138, 0.3686, 0.7845], ["O", 0.6824, 0.991, 0.914], ["O", 0.4279, 0.3531, 0.6904], ["N", 0.9511, 0.2633, 0.8227], ["B", 0.6028, 0.682, 0.9501], ["O", 0.8564, 0.0219, 0.6887], ["O", 0.4101, 0.7882, 0.9151], ["Hf", 0.6967, 0.7397, 0.8141], ["O", 0.0758, 0.3893, 0.8855], ["B", 0.2478, 0.993, 0.9505], ["O", 0.0293, 0.0685, 0.8524], ["N", 0.5965, 0.1541, 0.703], ["O", 0.5156, 0.8322, 0.6953], ["O", 0.894, 0.848, 0.8968], ["O", 0.8576, 0.4281, 0.7853], ["Hf", 0.1887, 0.9867, 0.6731], ["O", 0.607, 0.219, 0.8164], ["O", 0.0922, 0.754, 0.8353], ["Hf", 0.0177, 0.8849, 0.8588], ["O", 0.8046, 0.4658, 0.6891], ["O", 0.631, 0.7926, 0.8614], ["O", 0.4929, 0.2522, 0.7476], ["O", 0.1747, 0.8515, 0.6419], ["Hf", 0.6822, 0.6463, 0.8807], ["O", 0.8421, 0.1768, 0.7683], ["B", 0.985, 0.1333, 0.6983], ["O", 0.8204, 0.3188, 0.918], ["O", 0.729, 0.4887, 0.7414], ["B", 0.4778, 0.4036, 0.8334], ["O", 0.3228, 0.6391, 0.6412], ["O", 0.1296, 0.585, 0.7985], ["O", 0.2034, 0.5557, 0.9191], ["O", 0.2433, 0.9847, 0.9207], ["O", 0.1567, 0.367, 0.7548], ["O", 0.3545, 0.8239, 0.7458], ["Hf", 0.9504, 0.1906, 0.8642], ["O", 0.2282, 0.0305, 0.7399], ["Hf", 0.6039, 0.3474, 0.7093], ["Hf", 0.2593, 0.7233, 0.8307], ["Hf", 0.5917, 0.7473, 0.7337], ["O", 0.9384, 0.8551, 0.8088], ["Hf", 0.84, 0.9452, 0.929], ["O", 0.7086, 0.9279, 0.8071], ["O", 0.8347, 0.1668, 0.9622], ["N", 0.3406, 0.186, 0.6471], ["O", 0.5121, 0.0018, 0.6428], ["O", 0.8309, 0.6544, 0.964], ["O", 0.307, 0.9208, 0.6962], ["O", 0.1797, 0.8619, 0.9649], ["B", 0.4124, 0.3297, 0.6595], ["O", 0.7174, 0.5083, 0.9037], ["O", 0.7033, 0.9623, 0.739], ["O", 0.5227, 0.5489, 0.9631], ["Hf", 0.9457, 0.6333, 0.8021], ["Hf", 0.9351, 0.3904, 0.6758], ["O", 0.9747, 0.9837, 0.963], ["Hf", 0.6287, 0.1302, 0.9297], ["B", 0.2384, 0.5074, 0.6541], ["Hf", 0.2976, 0.7263, 0.708], ["O", 0.6558, 0.3213, 0.9625], ["O", 0.2426, 0.9827, 0.8702], ["Hf", 0.6305, 0.3678, 0.7824], ["O", 0.0173, 0.5196, 0.6418], ["N", 0.8219, 0.2104, 0.6484], ["B", 0.7148, 0.069, 0.7566], ["O", 0.5475, 0.5465, 0.8426], ["O", 0.3111, 0.1274, 0.9639], ["O", 0.6809, 0.8492, 0.6445], ["O", 0.6371, 0.7095, 0.9213], ["O", 0.9987, 0.8281, 0.6942], ["N", 0.4809, 0.0726, 0.8931], ["O", 0.4268, 0.2948, 0.8539], ["Hf", 0.4342, 0.0369, 0.7357], ["O", 0.0683, 0.6037, 0.7126], ["O", 0.8224, 0.6772, 0.6429], ["Hf", 0.0139, 0.331, 0.933], ["Hf", 0.9146, 0.6482, 0.7214], ["O", 0.83, 0.6939, 0.8499], ["Hf", 0.1048, 0.9551, 0.7813], ["Hf", 0.805, 0.4865, 0.9387], ["O", 0.3847, 0.5863, 0.724], ["Hf", 0.6451, 0.0285, 0.6758], ["O", 0.0332, 0.0529, 0.7548], ["O", 0.5085, 0.0152, 0.9639], ["O", 0.9668, 0.1445, 0.9114], ["Hf", 0.5307, 0.8916, 0.8787], ["O", 0.7248, 0.7067, 0.7083], ["O", 0.4429, 0.919, 0.8379], ["B", 0.3196, 0.6811, 0.9324], ["O", 0.202, 0.5073, 0.6832], ["O", 0.2737, 0.0361, 0.8078], ["N", 0.2723, 0.6296, 0.8655], ["O", 0.7329, 0.0873, 0.859], ["B", 0.1908, 0.5316, 0.8876], ["O", 0.1824, 0.3716, 0.6417], ["O", 0.7392, 0.573, 0.7988], ["Hf", 0.8254, 0.823, 0.6713], ["O", 0.4795, 0.4598, 0.6428], ["O", 0.6044, 0.6925, 0.774], ["O", 0.6682, 0.8158, 0.9655]]}, "structure_after_r2scan": {"lattice_angstrom": [[9.228, 5.328, 0.0], [-9.228, 5.328, 0.0], [0.0, 0.0, 45.158]], "sites_fractional": [["Si", 0.0054, 0.5052, 0.6063], ["Si", 0.1673, 0.8357, 0.6066], ["Si", 0.0008, 0.9986, 0.609], ["Si", 0.1683, 0.3379, 0.6056], ["Si", 0.3343, 0.6653, 0.6052], ["Si", 0.334, 0.1676, 0.6091], ["Si", 0.4979, 0.4959, 0.607], ["Si", 0.6685, 0.8373, 0.6086], ["Si", 0.4986, 0.999, 0.6074], ["Si", 0.6676, 0.3325, 0.5998], ["Si", 0.8312, 0.67, 0.6078], ["Si", 0.8346, 0.1775, 0.6114], ["C", 0.1694, 0.6703, 0.5924], ["C", 0.3345, 0.003, 0.5934], ["C", 0.1668, 0.1678, 0.5945], ["C", 0.3358, 0.4998, 0.5916], ["C", 0.501, 0.8337, 0.5935], ["C", 0.5003, 0.3322, 0.5927], ["C", 0.6634, 0.6666, 0.594], ["C", 0.8357, 0.0062, 0.5955], ["C", 0.6666, 0.1656, 0.593], ["C", 0.8347, 0.5027, 0.5938], ["C", 0.9988, 0.833, 0.5929], ["C", 0.0001, 0.3358, 0.5932], ["Si", 0.1674, 0.6674, 0.551], ["Si", 0.3333, 0.0006, 0.5516], ["Si", 0.166, 0.1659, 0.5519], ["Si", 0.3342, 0.5003, 0.5506], ["Si", 0.5001, 0.8331, 0.5515], ["Si", 0.4992, 0.3325, 0.5504], ["Si", 0.6657, 0.6672, 0.5518], ["Si", 0.8344, 0.0019, 0.5526], ["Si", 0.6667, 0.1656, 0.5507], ["Si", 0.834, 0.501, 0.5507], ["Si", 0.9994, 0.8336, 0.5515], ["Si", 0.9996, 0.3327, 0.5515], ["C", 0.1667, 0.5, 0.5373], ["C", 0.3333, 0.8333, 0.5373], ["C", 0.1667, 1.0, 0.5373], ["C", 0.3333, 0.3333, 0.5373], ["C", 0.5, 0.6667, 0.5373], ["C", 0.5, 0.1667, 0.5373], ["C", 0.6667, 0.5, 0.5373], ["C", 0.8333, 0.8333, 0.5373], ["C", 0.6667, 1.0, 0.5373], ["C", 0.8333, 0.3333, 0.5373], ["C", 0.0, 0.6667, 0.5373], ["C", 0.0, 0.1667, 0.5373], ["Si", 0.1667, 0.5, 0.4953], ["Si", 0.3333, 0.8333, 0.4953], ["Si", 0.1667, 1.0, 0.4953], ["Si", 0.3333, 0.3333, 0.4953], ["Si", 0.5, 0.6667, 0.4953], ["Si", 0.5, 0.1667, 0.4953], ["Si", 0.6667, 0.5, 0.4953], ["Si", 0.8333, 0.8333, 0.4953], ["Si", 0.6667, 1.0, 0.4953], ["Si", 0.8333, 0.3333, 0.4953], ["Si", 0.0, 0.6667, 0.4953], ["Si", 0.0, 0.1667, 0.4953], ["C", 0.1667, 0.6667, 0.4814], ["C", 0.3333, 0.0, 0.4814], ["C", 0.1667, 0.1667, 0.4814], ["C", 0.3333, 0.5, 0.4814], ["C", 0.5, 0.8333, 0.4814], ["C", 0.5, 0.3333, 0.4814], ["C", 0.6667, 0.6667, 0.4814], ["C", 0.8333, 0.0, 0.4814], ["C", 0.6667, 0.1667, 0.4814], ["C", 0.8333, 0.5, 0.4814], ["C", 0.0, 0.8333, 0.4814], ["C", 0.0, 0.3333, 0.4814], ["Si", 0.1667, 0.6667, 0.4396], ["Si", 0.3333, 0.0, 0.4396], ["Si", 0.1667, 0.1667, 0.4396], ["Si", 0.3333, 0.5, 0.4396], ["Si", 0.5, 0.8333, 0.4396], ["Si", 0.5, 0.3333, 0.4396], ["Si", 0.6667, 0.6667, 0.4396], ["Si", 0.8333, 0.0, 0.4396], ["Si", 0.6667, 0.1667, 0.4396], ["Si", 0.8333, 0.5, 0.4396], ["Si", 0.0, 0.8333, 0.4396], ["Si", 0.0, 0.3333, 0.4396], ["C", 1.0, 0.5, 0.4258], ["C", 0.1667, 0.8333, 0.4258], ["C", 0.0, 0.0, 0.4258], ["C", 0.1667, 0.3333, 0.4258], ["C", 0.3333, 0.6667, 0.4258], ["C", 0.3333, 0.1667, 0.4258], ["C", 0.5, 0.5, 0.4258], ["C", 0.6667, 0.8333, 0.4258], ["C", 0.5, 1.0, 0.4258], ["C", 0.6667, 0.3333, 0.4258], ["C", 0.8333, 0.6667, 0.4258], ["C", 0.8333, 0.1667, 0.4258], ["Si", 1.0, 0.5, 0.3838], ["Si", 0.1667, 0.8333, 0.3838], ["Si", 0.0, 0.0, 0.3838], ["Si", 0.1667, 0.3333, 0.3838], ["Si", 0.3333, 0.6667, 0.3838], ["Si", 0.3333, 0.1667, 0.3838], ["Si", 0.5, 0.5, 0.3838], ["Si", 0.6667, 0.8333, 0.3838], ["Si", 0.5, 1.0, 0.3838], ["Si", 0.6667, 0.3333, 0.3838], ["Si", 0.8333, 0.6667, 0.3838], ["Si", 0.8333, 0.1667, 0.3838], ["C", 0.1667, 0.6667, 0.3699], ["C", 0.3333, 0.0, 0.3699], ["C", 0.1667, 0.1667, 0.3699], ["C", 0.3333, 0.5, 0.3699], ["C", 0.5, 0.8333, 0.3699], ["C", 0.5, 0.3333, 0.3699], ["C", 0.6667, 0.6667, 0.3699], ["C", 0.8333, 0.0, 0.3699], ["C", 0.6667, 0.1667, 0.3699], ["C", 0.8333, 0.5, 0.3699], ["C", 0.0, 0.8333, 0.3699], ["C", 0.0, 0.3333, 0.3699], ["H", 0.1667, 0.6667, 0.3462], ["H", 0.3333, 0.0, 0.3462], ["H", 0.1667, 0.1667, 0.3462], ["H", 0.3333, 0.5, 0.3462], ["H", 0.5, 0.8333, 0.3462], ["H", 0.5, 0.3333, 0.3462], ["H", 0.6667, 0.6667, 0.3462], ["H", 0.8333, 0.0, 0.3462], ["H", 0.6667, 0.1667, 0.3462], ["H", 0.8333, 0.5, 0.3462], ["H", 0.0, 0.8333, 0.3462], ["H", 0.0, 0.3333, 0.3462], ["Si", 0.9985, 0.4959, 0.9993], ["Si", 0.1686, 0.8366, 0.0008], ["Si", 0.9952, 0.9953, 0.9989], ["Si", 0.1649, 0.3309, 0.9993], ["Si", 0.331, 0.6659, 0.9991], ["Si", 0.3283, 0.1592, 0.9999], ["Si", 0.5021, 0.5062, 0.9995], ["Si", 0.6669, 0.83, 0.0019], ["Si", 0.5017, 0.0004, 0.9997], ["Si", 0.6627, 0.3276, 1.0], ["Si", 0.8345, 0.6637, 0.0001], ["Si", 0.8337, 0.1655, 0.9991], ["C", 0.1646, 0.6657, 0.0128], ["C", 0.3358, 0.9993, 0.015], ["C", 0.1638, 0.1634, 0.013], ["C", 0.3326, 0.4996, 0.0129], ["C", 0.499, 0.8313, 0.0133], ["C", 0.4965, 0.3328, 0.0117], ["C", 0.6688, 0.6653, 0.0149], ["C", 0.8317, 0.9989, 0.0137], ["C", 0.6675, 0.1656, 0.0139], ["C", 0.8314, 0.4954, 0.0136], ["C", 0.9994, 0.8318, 0.0138], ["C", 0.9996, 0.3317, 0.0138], ["Si", 0.1661, 0.6662, 0.0553], ["Si", 0.334, 0.9999, 0.056], ["Si", 0.1657, 0.1657, 0.0552], ["Si", 0.3331, 0.4999, 0.0552], ["Si", 0.4995, 0.833, 0.0555], ["Si", 0.4991, 0.3333, 0.055], ["Si", 0.6672, 0.6662, 0.0561], ["Si", 0.8332, 0.0001, 0.0556], ["Si", 0.6672, 0.1666, 0.0556], ["Si", 0.8331, 0.4988, 0.0555], ["Si", 0.9997, 0.8331, 0.0556], ["Si", 0.9996, 0.3329, 0.0554], ["C", 0.1667, 0.5, 0.0696], ["C", 0.3333, 0.8333, 0.0696], ["C", 0.1667, 1.0, 0.0696], ["C", 0.3333, 0.3333, 0.0696], ["C", 0.5, 0.6667, 0.0696], ["C", 0.5, 0.1667, 0.0696], ["C", 0.6667, 0.5, 0.0696], ["C", 0.8333, 0.8333, 0.0696], ["C", 0.6667, 1.0, 0.0696], ["C", 0.8333, 0.3333, 0.0696], ["C", 0.0, 0.6667, 0.0696], ["C", 0.0, 0.1667, 0.0696], ["Si", 0.1667, 0.5, 0.1115], ["Si", 0.3333, 0.8333, 0.1115], ["Si", 0.1667, 1.0, 0.1115], ["Si", 0.3333, 0.3333, 0.1115], ["Si", 0.5, 0.6667, 0.1115], ["Si", 0.5, 0.1667, 0.1115], ["Si", 0.6667, 0.5, 0.1115], ["Si", 0.8333, 0.8333, 0.1115], ["Si", 0.6667, 1.0, 0.1115], ["Si", 0.8333, 0.3333, 0.1115], ["Si", 0.0, 0.6667, 0.1115], ["Si", 0.0, 0.1667, 0.1115], ["C", 0.1667, 0.6667, 0.1255], ["C", 0.3333, 0.0, 0.1255], ["C", 0.1667, 0.1667, 0.1255], ["C", 0.3333, 0.5, 0.1255], ["C", 0.5, 0.8333, 0.1255], ["C", 0.5, 0.3333, 0.1255], ["C", 0.6667, 0.6667, 0.1255], ["C", 0.8333, 0.0, 0.1255], ["C", 0.6667, 0.1667, 0.1255], ["C", 0.8333, 0.5, 0.1255], ["C", 0.0, 0.8333, 0.1255], ["C", 0.0, 0.3333, 0.1255], ["Si", 0.1667, 0.6667, 0.1673], ["Si", 0.3333, 0.0, 0.1673], ["Si", 0.1667, 0.1667, 0.1673], ["Si", 0.3333, 0.5, 0.1673], ["Si", 0.5, 0.8333, 0.1673], ["Si", 0.5, 0.3333, 0.1673], ["Si", 0.6667, 0.6667, 0.1673], ["Si", 0.8333, 0.0, 0.1673], ["Si", 0.6667, 0.1667, 0.1673], ["Si", 0.8333, 0.5, 0.1673], ["Si", 0.0, 0.8333, 0.1673], ["Si", 0.0, 0.3333, 0.1673], ["C", 1.0, 0.5, 0.1811], ["C", 0.1667, 0.8333, 0.1811], ["C", 0.0, 0.0, 0.1811], ["C", 0.1667, 0.3333, 0.1811], ["C", 0.3333, 0.6667, 0.1811], ["C", 0.3333, 0.1667, 0.1811], ["C", 0.5, 0.5, 0.1811], ["C", 0.6667, 0.8333, 0.1811], ["C", 0.5, 1.0, 0.1811], ["C", 0.6667, 0.3333, 0.1811], ["C", 0.8333, 0.6667, 0.1811], ["C", 0.8333, 0.1667, 0.1811], ["Si", 1.0, 0.5, 0.223], ["Si", 0.1667, 0.8333, 0.223], ["Si", 0.0, 0.0, 0.223], ["Si", 0.1667, 0.3333, 0.223], ["Si", 0.3333, 0.6667, 0.223], ["Si", 0.3333, 0.1667, 0.223], ["Si", 0.5, 0.5, 0.223], ["Si", 0.6667, 0.8333, 0.223], ["Si", 0.5, 1.0, 0.223], ["Si", 0.6667, 0.3333, 0.223], ["Si", 0.8333, 0.6667, 0.223], ["Si", 0.8333, 0.1667, 0.223], ["C", 0.1667, 0.6667, 0.237], ["C", 0.3333, 0.0, 0.237], ["C", 0.1667, 0.1667, 0.237], ["C", 0.3333, 0.5, 0.237], ["C", 0.5, 0.8333, 0.237], ["C", 0.5, 0.3333, 0.237], ["C", 0.6667, 0.6667, 0.237], ["C", 0.8333, 0.0, 0.237], ["C", 0.6667, 0.1667, 0.237], ["C", 0.8333, 0.5, 0.237], ["C", 0.0, 0.8333, 0.237], ["C", 0.0, 0.3333, 0.237], ["H", 0.1667, 0.6667, 0.2607], ["H", 0.3333, 0.0, 0.2607], ["H", 0.1667, 0.1667, 0.2607], ["H", 0.3333, 0.5, 0.2607], ["H", 0.5, 0.8333, 0.2607], ["H", 0.5, 0.3333, 0.2607], ["H", 0.6667, 0.6667, 0.2607], ["H", 0.8333, 0.0, 0.2607], ["H", 0.6667, 0.1667, 0.2607], ["H", 0.8333, 0.5, 0.2607], ["H", 0.0, 0.8333, 0.2607], ["H", 0.0, 0.3333, 0.2607], ["O", 0.9875, 0.4826, 0.9624], ["Hf", 0.2307, 0.3732, 0.7157], ["Hf", 0.424, 0.103, 0.8395], ["O", 0.154, 0.33, 0.9634], ["Hf", 0.7462, 0.1079, 0.816], ["O", 0.6018, 0.0957, 0.7658], ["B", 0.3376, 0.0067, 0.8961], ["N", 0.1197, 0.1259, 0.7051], ["O", 0.0073, 0.9818, 0.6453], ["O", 0.0075, 0.7309, 0.765], ["O", 0.4721, 0.3358, 0.8072], ["O", 0.0023, 0.2671, 0.7024], ["O", 0.3272, 0.6671, 0.9633], ["B", 0.1233, 0.0649, 0.7334], ["Hf", 0.0211, 0.3615, 0.7853], ["O", 0.689, 0.9804, 0.9144], ["O", 0.4241, 0.3521, 0.6906], ["N", 0.9684, 0.2532, 0.8229], ["B", 0.608, 0.6767, 0.9498], ["O", 0.8532, 0.0171, 0.6899], ["O", 0.4237, 0.7773, 0.9167], ["Hf", 0.696, 0.7264, 0.8144], ["O", 0.0925, 0.3851, 0.885], ["B", 0.2542, 0.9938, 0.9504], ["O", 0.0522, 0.0631, 0.8533], ["N", 0.5951, 0.1538, 0.7022], ["O", 0.5169, 0.8311, 0.6953], ["O", 0.9008, 0.836, 0.8959], ["O", 0.8591, 0.4151, 0.7895], ["Hf", 0.1851, 0.9825, 0.6734], ["O", 0.6193, 0.2057, 0.8189], ["O", 0.0989, 0.7398, 0.8372], ["Hf", 0.0284, 0.8737, 0.8588], ["O", 0.8072, 0.4648, 0.6891], ["O", 0.6389, 0.7789, 0.8604], ["O", 0.4917, 0.2526, 0.7469], ["O", 0.1737, 0.8493, 0.6422], ["Hf", 0.6936, 0.6347, 0.8805], ["O", 0.8461, 0.1734, 0.7693], ["B", 0.9831, 0.1284, 0.6991], ["O", 0.8273, 0.3141, 0.918], ["O", 0.7397, 0.475, 0.7422], ["B", 0.4849, 0.3836, 0.8361], ["O", 0.3236, 0.6385, 0.6414], ["O", 0.1338, 0.575, 0.7995], ["O", 0.2052, 0.5534, 0.9192], ["O", 0.2558, 0.9871, 0.9206], ["O", 0.1628, 0.3575, 0.7548], ["O", 0.3631, 0.8252, 0.7458], ["Hf", 0.9722, 0.1845, 0.8645], ["O", 0.2272, 0.0248, 0.7407], ["Hf", 0.6063, 0.3477, 0.7093], ["Hf", 0.2677, 0.7165, 0.8304], ["Hf", 0.5874, 0.7456, 0.7352], ["O", 0.9403, 0.8432, 0.8109], ["Hf", 0.8459, 0.9349, 0.9284], ["O", 0.7159, 0.918, 0.8072], ["O", 0.8367, 0.1653, 0.9625], ["N", 0.3393, 0.1843, 0.6474], ["O", 0.5116, 0.0001, 0.6428], ["O", 0.8303, 0.648, 0.964], ["O", 0.3053, 0.9179, 0.6964], ["O", 0.1833, 0.8621, 0.9648], ["B", 0.4102, 0.328, 0.6596], ["O", 0.7163, 0.493, 0.9041], ["O", 0.6938, 0.9601, 0.7408], ["O", 0.5227, 0.5456, 0.9632], ["Hf", 0.9402, 0.6185, 0.8057], ["Hf", 0.9369, 0.3888, 0.6759], ["O", 0.9764, 0.9795, 0.9631], ["Hf", 0.6376, 0.1217, 0.9297], ["B", 0.2384, 0.5068, 0.6543], ["Hf", 0.3003, 0.7249, 0.7081], ["O", 0.6594, 0.3187, 0.9628], ["O", 0.2522, 0.9691, 0.8702], ["Hf", 0.6361, 0.3488, 0.7828], ["O", 0.0185, 0.5173, 0.642], ["N", 0.8227, 0.2092, 0.6486], ["B", 0.7156, 0.0747, 0.7571], ["O", 0.5538, 0.5289, 0.8433], ["O", 0.3128, 0.127, 0.964], ["O", 0.6806, 0.8477, 0.6449], ["O", 0.648, 0.7013, 0.9212], ["O", 0.9958, 0.8211, 0.6946], ["N", 0.4897, 0.0569, 0.8934], ["O", 0.4343, 0.28, 0.8577], ["Hf", 0.4334, 0.0371, 0.7351], ["O", 0.071, 0.5989, 0.7139], ["O", 0.8199, 0.6744, 0.6433], ["Hf", 0.019, 0.326, 0.9329], ["Hf", 0.9181, 0.6427, 0.7226], ["O", 0.8413, 0.6692, 0.8499], ["Hf", 0.1011, 0.9387, 0.7816], ["Hf", 0.8094, 0.48, 0.9392], ["O", 0.3824, 0.5853, 0.7246], ["Hf", 0.645, 0.0266, 0.6756], ["O", 0.0266, 0.0369, 0.7558], ["O", 0.5114, 0.013, 0.9638], ["O", 0.9733, 0.1374, 0.912], ["Hf", 0.5343, 0.8757, 0.8789], ["O", 0.7204, 0.7026, 0.7097], ["O", 0.4535, 0.9109, 0.8383], ["B", 0.3233, 0.6737, 0.9332], ["O", 0.2028, 0.5061, 0.6833], ["O", 0.2732, 0.0132, 0.8074], ["N", 0.289, 0.6311, 0.8664], ["O", 0.7554, 0.0775, 0.8599], ["B", 0.2021, 0.5291, 0.8877], ["O", 0.1815, 0.3706, 0.6419], ["O", 0.7353, 0.5594, 0.798], ["Hf", 0.8215, 0.8169, 0.6725], ["O", 0.4783, 0.458, 0.6429], ["O", 0.5936, 0.6813, 0.7751], ["O", 0.6707, 0.8114, 0.965]]}, "definitions": "The barrier for holes is the channel's valence edge less the insulator's, and that for electrons is the insulator's conduction edge less the channel's. By our own rule, the glass's valence edge passes over one filled level for every 20 anions, which in oxides usually puts it 0.2 to 0.7 eV under the highest, and with nitrogen can put it further. Its conduction edge passes over up to as many empty levels that are spread over fewer than ten atoms.", "run_times": ["r²SCAN and HSE06 on the channel's crystal (8 atoms): 8 s on 16 vCPUs (Intel Xeon).", "melt, quench and vibrations of the glass with PET-MAD, 6 runs (110 atoms): 1,158 to 2,225 s each on 4 vCPUs (AMD EPYC, Intel Xeon).", "r²SCAN relaxation of the glass in the DFT code, 6 runs (110 atoms): 190 to 702 s each on 16 vCPUs (AMD EPYC, Intel Xeon).", "levels of the glass in the DFT code, once with HSE06 and twice with dielectric-dependent PBE0, 6 runs (110 atoms): 440 to 835 s each on 16 vCPUs (AMD EPYC, Intel Xeon).", "melt and quench of the insulator on the channel with PET-MAD, 10 runs (282 atoms): 1,174 to 3,328 s each on 16 vCPUs (AMD EPYC).", "r²SCAN relaxation of the stack in the DFT code, 10 runs (378 atoms): 289 to 834 s each on 16 vCPUs (AMD EPYC, Intel Xeon)."]}